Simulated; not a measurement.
{"formula": "SrPbBi2TiNb2O12", "space_group": "I4mm", "property": "electric field gradients and quadrupole couplings", "method": {"name": "r²SCAN", "program": "dft", "known_error": "In our tests on 74 crystals, 83 quadrupole couplings of various elements lay typically 10% from the measured ones, and within 25% four times in five, though small ones can be far off."}, "notes": ["The gradients are for atoms at rest. Vzz is the tensor's principal value of largest size. A coupling is the size of eQVzz/h, for the isotope's tabulated quadrupole moment Q (Stone, IAEA, INDC(NDS)-0833, 2021, and for Bi arXiv:2503.19488). A site's number counts its element's sites in the structure's order. The gradients are calculated with harder PAW data than usual, which can change the gradients at elements other than Bi by about a tenth.", "Spin–orbit coupling is left out, which can move the gradients at and beside Pb and Bi. In our tests it moved some heavy elements' by next to nothing, and Bi's in Bi₂Se₃ by over half.", "The remaining notes are on the crystal's structure and ground state.", "The gap in r²SCAN is typically 20 to 30% too narrow, by our tests."], "caution": "Some of these results are doubtful; see the notes after them.", "values": {"sites": {"Sr": {"Vzz_1e21_V_per_m2": 0.88, "asymmetry": 0.0, "isotope": "87Sr", "quadrupole_coupling_size_MHz": 6.48, "highest_NQR_line_MHz": 1.08}, "Pb": {"Vzz_1e21_V_per_m2": 5.16, "asymmetry": 0.0}, "Bi1": {"Vzz_1e21_V_per_m2": -19.8, "asymmetry": 0.0, "Vzz_axis": "along c", "isotope": "209Bi", "quadrupole_coupling_size_MHz": 202, "highest_NQR_line_MHz": 33.7}, "Bi2": {"Vzz_1e21_V_per_m2": -21.0, "asymmetry": 0.0, "Vzz_axis": "along c", "isotope": "209Bi", "quadrupole_coupling_size_MHz": 215, "highest_NQR_line_MHz": 35.8}, "Ti": {"Vzz_1e21_V_per_m2": -0.72, "asymmetry": 0.0, "isotope": "49Ti", "quadrupole_coupling_size_MHz": 4.28, "highest_NQR_line_MHz": 0.918}, "Nb1": {"Vzz_1e21_V_per_m2": -0.24, "asymmetry": 0.0, "isotope": "93Nb", "quadrupole_coupling_size_MHz": 1.89, "highest_NQR_line_MHz": 0.315}, "Nb2": {"Vzz_1e21_V_per_m2": 3.47, "asymmetry": 0.0, "isotope": "93Nb", "quadrupole_coupling_size_MHz": 26.8, "highest_NQR_line_MHz": 4.47}, "O1": {"Vzz_1e21_V_per_m2": -4.02, "asymmetry": 0.0, "isotope": "17O", "quadrupole_coupling_size_MHz": 2.49, "highest_NQR_line_MHz": 0.747}, "O2": {"Vzz_1e21_V_per_m2": 1.92, "asymmetry": 0.0, "isotope": "17O", "quadrupole_coupling_size_MHz": 1.19, "highest_NQR_line_MHz": 0.356}, "O3": {"Vzz_1e21_V_per_m2": 0.56, "asymmetry": 0.0, "isotope": "17O", "quadrupole_coupling_size_MHz": 0.349, "highest_NQR_line_MHz": 0.105}, "O4": {"Vzz_1e21_V_per_m2": -3.66, "asymmetry": 0.0, "isotope": "17O", "quadrupole_coupling_size_MHz": 2.27, "highest_NQR_line_MHz": 0.68}, "O5": {"Vzz_1e21_V_per_m2": 0.99, "asymmetry": 0.98, "isotope": "17O", "quadrupole_coupling_size_MHz": 0.611, "highest_NQR_line_MHz": 0.162}, "O6": {"Vzz_1e21_V_per_m2": 0.87, "asymmetry": 0.24, "isotope": "17O", "quadrupole_coupling_size_MHz": 0.536, "highest_NQR_line_MHz": 0.159}, "O7": {"Vzz_1e21_V_per_m2": -1.32, "asymmetry": 0.24, "isotope": "17O", "quadrupole_coupling_size_MHz": 0.82, "highest_NQR_line_MHz": 0.243}, "O8": {"Vzz_1e21_V_per_m2": 1.62, "asymmetry": 0.77, "isotope": "17O", "quadrupole_coupling_size_MHz": 1.0, "highest_NQR_line_MHz": 0.276}}}, "structure": {"cell": {"a": 3.912, "c": 32.517}, "sites": [["Sr", "2a", 0, 0, -0.0001], ["Pb", "2a", 0, 0, 0.1178], ["Bi", "2a", 0, 0, 0.2715], ["Bi", "2a", 0, 0, 0.8464], ["Ti", "2a", 0, 0, 0.559], ["Nb", "2a", 0, 0, 0.433], ["Nb", "2a", 0, 0, 0.687], ["O", "2a", 0, 0, 0.3758], ["O", "2a", 0, 0, 0.4993], ["O", "2a", 0, 0, 0.6199], ["O", "2a", 0, 0, 0.7446], ["O", "4b", 0, 0.5, 0.0585], ["O", "4b", 0, 0.5, 0.1812], ["O", "4b", 0, 0.5, 0.3094], ["O", "4b", 0, 0.5, 0.4404]], "relaxed_in": "r²SCAN", "starting_structure": "a calculated one from the Materials Project"}, "ground_state": {"method": "r²SCAN", "program": "dft", "energy_above_hull_meV_per_atom": 25, "magnetic_order": "none"}, "notes_on_the_results": {"notes": ["By Löwdin's projections, Bi1's p orbital along the axis of Vzz holds 0.57 electrons, and the two across it 0.50 each on average; Bi2's p orbital along the axis of Vzz holds 0.58 electrons, and the two across it 0.50 each on average. These counts move charge from anions to cations, so they compare only between sites with like neighbours, and to about 0.03 electron. In our tests an imbalance of under 0.2 electron followed the gradient poorly.", "Where the asymmetry is near 1, Vzz's sign and axis say little."]}, "run_times": {"this_property": ["r²SCAN single point with electric field gradients (19 atoms, 200 k-points, 800 eV cutoff): 62 s on 4 vCPUs (Intel Xeon).", "r²SCAN single point (19 atoms, 200 k-points): 36 s on 4 vCPUs (Intel Xeon).", "Together these used 6.5 vCPU-minutes."]}}